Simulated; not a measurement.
{"formula": "C4H12AlF5N10", "space_group": "Fdd2", "property": "spin–orbit splittings at the band edges", "method": {"name": "r²SCAN with spin–orbit coupling", "program": "dft", "known_error": "In our tests on 11 semiconductors with no atom heavier than tellurium, r²SCAN's split-off energies were typically 5% under the measured ones (in Carrier and Wei, arXiv:cond-mat/0403409), while its gaps are usually too narrow, and its spin splittings have had only one test against measurement (Sakano et al., arXiv:1205.3005)."}, "notes": ["The bands, and so the gap, were made self-consistent with spin–orbit coupling, with no atom moved.", "Coordinates of k are in the reciprocal axes of the conventional cell.", "The remaining notes are on the crystal's structure and ground state.", "The gap in r²SCAN+rVV10 is typically 20 to 30% too narrow, by our tests."], "values": {"r²SCAN_gap_without_the_coupling_eV": 4.74, "r²SCAN_gap_with_the_coupling_eV": 4.74, "valence_top_at": "zone-boundary point k = (0.5, 0.5, 0.5)", "conduction_bottom_at": "near k = (0.33, 0, 0)", "valence_spin_splitting_meV": 0, "valence_spin_splitting_coefficient_α_eV_Å": "under 0.05", "conduction_spin_splitting_meV": 0, "conduction_spin_splitting_coefficient_α_eV_Å": "under 0.05"}, "structure": {"cell": {"a": 20.554, "b": 29.51, "c": 3.637}, "sites": [["Al", "8a", 0, 0, -0.0203], ["C", "16b", 0.0628, 0.1878, 0.7825], ["C", "16b", 0.0971, 0.1246, 0.5306], ["N", "16b", 0.0151, 0.1589, 0.8264], ["N", "16b", 0.0369, 0.1196, 0.6592], ["N", "16b", 0.0611, 0.2323, 0.8793], ["N", "16b", 0.1145, 0.168, 0.6044], ["N", "16b", 0.1174, 0.3436, 0.6128], ["H", "16b", 0.0133, 0.0901, 0.7254], ["H", "16b", 0.0252, 0.2388, 1.0636], ["H", "16b", 0.0701, 0.3489, 0.5383], ["H", "16b", 0.1045, 0.2465, 0.9572], ["H", "16b", 0.0943, 0.4332, 0.746], ["H", "16b", 0.1109, 0.0647, 0.267], ["F", "8a", 0, 0, 0.479], ["F", "16b", 0.0335, 0.4436, 0.4784], ["F", "16b", 0.0806, 0.0226, 0.9764]], "relaxed_in": "r²SCAN+rVV10", "starting_structure": "a measured one from the Crystallography Open Database"}, "ground_state": {"method": "r²SCAN+rVV10", "program": "dft", "energy_above_hull_meV_per_atom": 85, "magnetic_order": "none"}, "notes_on_the_results": {"notes": ["Without the coupling, neither edge is a threefold level that lies clear of the other bands, so no split-off energy is given.", "Spins at the valence edge: the band's two branches lie within 1 meV of each other. Near the zone-boundary point k = (0.5, 0.5, 0.5) they have no splitting that is linear in k, or one with a coefficient under 0.05 eV Å.", "Spins at the conduction edge: the band's two branches lie within 1 meV of each other. Near Γ they have no splitting that is linear in k, or one with a coefficient under 0.05 eV Å."]}, "run_times": {"this_property": ["r²SCAN single point, 2 runs (64 atoms): 22 s (40 k-points) and 27 s (80 k-points) on 16 vCPUs (AMD EPYC).", "r²SCAN single point with band energies, 2 runs (64 atoms, 40 k-points): 26 s (bands at 14 k-points) and 35 s (bands at 31 k-points) on 16 vCPUs (AMD EPYC).", "r²SCAN+SOC single point with band energies (64 atoms, 40 k-points, with a search for the band edges over many further k-points): 3.1 min on 16 vCPUs (AMD EPYC).", "Together these used 79 vCPU-minutes."]}}